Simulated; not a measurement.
{"formula": "Ba4B11O20F", "space_group": "Cmc2_1", "property": "effective masses", "method": {"name": "r²SCAN without spin–orbit coupling or phonons, as the bare bands' conductivity masses, averaged over each edge's carriers at 300 K", "program": "The DFT code and BoltzTraP2 26.3.1", "known_error": "We have no test on bands as narrow as its holes', whose masses depend strongly on the functional, and whose real carriers often hop as small polarons, while in our tests the electrons' masses of 12 semiconductors were 8% off HSE06's."}, "notes": ["A carrier's mass is the harmonic mean over directions.", "The distance to the next band is the least at one k-point, among the states within 0.1 eV of the edge.", "A density-of-states mass gives the effective density of states at 300 K, and can lie under the conductivity mass where a band isn't parabolic.", "Values are capped at 50 mₑ. A heavier mass is only rough, and the interpolation's noise can make it far too light.", "Coordinates of k are in the reciprocal axes of the conventional cell.", "The remaining notes are on the crystal's structure and ground state.", "The gap in r²SCAN is typically 20 to 30% too narrow, by our tests."], "structure": {"cell": {"a": 18.841, "b": 10.727, "c": 8.648}, "sites": [["Ba", "4a", 0, 0.0845, 0], ["Ba", "4a", 0, 0.3283, 0.3689], ["Ba", "8b", 0.1728, 0.2519, 0.7037], ["B", "4a", 0, 0.3279, 0.7795], ["B", "8b", 0.0652, 0.4167, 0.0112], ["B", "8b", 0.148, 0.2536, 0.1033], ["B", "8b", 0.1627, 0.0993, 0.3143], ["B", "8b", 0.1798, 0.032, 0.0493], ["B", "8b", 0.19, 0.4671, 0.0295], ["O", "4a", 0, 0.2421, 0.6663], ["O", "4a", 0, 0.4761, 0.0544], ["O", "8b", 0.063, 0.369, 0.8481], ["O", "8b", 0.08, 0.3129, 0.1144], ["O", "8b", 0.1224, 0.4878, 0.5188], ["O", "8b", 0.1425, 0.1435, 0.0029], ["O", "8b", 0.1535, 0.0794, 0.4688], ["O", "8b", 0.1652, 0.0014, 0.214], ["O", "8b", 0.1713, 0.2185, 0.262], ["O", "8b", 0.203, 0.3409, 0.0395], ["O", "8b", 0.2434, 0.4471, 0.5291], ["F", "4a", 0, 0.0888, 0.2957]], "relaxed_in": "r²SCAN", "starting_structure": "a measured one from the Crystallography Open Database"}, "values": {"electron_mass_mₑ": 0.71, "electron_masses_by_direction_mₑ": {"along a": 0.66, "along c": 0.7, "along b": 0.77}, "electron_density_of_states_mass_mₑ": 0.69, "effective_density_of_conduction_states_at_300_K_per_cm3": 1.4e+19, "conduction_bottom_at": "Γ", "distance_to_the_next_conduction_band_eV": 0.48, "hole_mass_mₑ": 31, "hole_masses_by_direction_mₑ": {"along c": 11, "along a": "over 50", "along b": "over 50"}, "hole_density_of_states_mass_mₑ": 20, "effective_density_of_valence_states_at_300_K_per_cm3": 2.2e+21, "valence_top_at": "near k = (0, 0, 0.26)", "distance_to_the_next_valence_band_eV": 0.0}, "ground_state": {"method": "r²SCAN", "program": "dft", "energy_above_hull_meV_per_atom": 0, "magnetic_order": "none"}, "notes_on_the_results": {"notes": ["The valence band comes within 0.02 eV of its top at Γ too.", "Holes, whose edge lies at a point near k = (0, 0, 0.26): 11.0 mₑ along c, 200 along a and 350 along b, with a harmonic mean of 30.5. Their band comes within 0.02 eV of that edge at Γ, where the gap counts as direct. Their density-of-states mass, with all bands and valleys, is 19.8 mₑ. At the edge's own wavevector, the next band lies 0.06 eV lower. Among the states within 0.1 eV of the edge, that vertical distance falls to zero."]}, "run_times": {"this_property": ["r²SCAN single point with band energies, 6 runs (72 atoms, 16 k-points): from 23 s (bands at 1 k-point) to 6.2 min (bands at 320 k-points) on 16 vCPUs, summing to 16 min.", "BoltzTraP2, band interpolation and Boltzmann transport (72 atoms, 9 bands, 169 irreducible k-points): 3 s on 4 vCPUs (Intel Xeon).", "Together these used 4.4 vCPU-hours."]}}